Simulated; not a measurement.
{"formula": "Sr2ScTaO6", "space_group": "P2_1/c", "property": "point defect", "of": {"defect": "Li on Sr's site"}, "method": {"name": "DD-RSH-CAM supercell at one k-point, with the atoms held where r²SCAN left them after a search in PBEsol, and corrected for its size", "program": "VASP 6.6.1, with our DFT code for the band gap and the permittivities, and pydefect 0.10.1 for the correction", "known_error": "Four deep acceptors' levels were 0.4 to 1.2 eV deeper than measured."}, "notes": ["Charges from +1 to −1 were calculated, in a supercell of 80 atoms whose images lie 11.4 Å apart. There, at one mean-value k-point, away from Γ, VASP relaxed ten defect structures with PBEsol, and then, with r²SCAN, the best at each charge that the defect held. A relaxation stops, often at its first step in the second functional, once it is predicted to gain under 4 meV more in the first or 8 meV in the second, and that gain is counted. One that runs out of steps may have up to 50 meV left. The size correction (after Kumagai and Oba) uses a static permittivity of 30 to 36 by axis.", "This Li has no valence electron left to give once the defect's charge is −1, so at +1 the further holes are on the host's atoms. Only the nearest neighbours are listed, so longer bonds may be left out.", "The remaining notes are on the crystal's structure and ground state.", "In a wide-gap oxide of Ti, V, Nb, Ta, Mo or W, the gap in r²SCAN is typically 0 to 15% below the measured edge of absorption, by our tests."], "caution": "Some of these results are doubtful; see the notes after them.", "values": {"host_band_gap_eV": 6.43, "stable_charges": [1, 0, -1], "transition_levels": [{"charges": "+1/0", "above_valence_band_eV": 1.55, "below_conduction_band_eV": 4.88}, {"charges": "0/-1", "above_valence_band_eV": 1.73, "below_conduction_band_eV": 4.7}]}, "structure": {"cell": {"a": 5.703, "b": 5.704, "c": 9.862, "beta": 125.28}, "sites": [["Sr", "4e", 0.2539, 0.0201, 0.7499], ["Sc", "2a", 0, 0, 0], ["Ta", "2d", 0.5, 0, 0.5], ["O", "4e", 0.197, 0.0098, 0.2569], ["O", "4e", 0.2619, 0.7173, 0.0309], ["O", "4e", 0.3153, 0.2299, 0.0316]], "relaxed_in": "r²SCAN", "starting_structure": "a calculated one from the Materials Project"}, "ground_state": {"method": "r²SCAN", "program": "our DFT code", "energy_above_hull_meV_per_atom": 0, "magnetic_order": "none"}, "notes_on_the_results": {"notes": ["VASP then ran DD-RSH-CAM on three of the defect's structures and on the perfect cell, with the atoms held. Those are the states that were stable in r²SCAN or might become so, and the hybrid hasn't tested any other charge. The valence-band top is the perfect cell's highest level, moved by r²SCAN's step from its k-point to the true top, and the gap of 6.4 eV is DD-RSH-CAM's by our DFT code. These values leave out spin–orbit coupling, which narrows the ground state's gap by 0.06 eV. DD-RSH-CAM's share of exact exchange falls from 100% at short range to 23% at long range, which is the inverse of the crystal's electronic permittivity, and is half way between at 0.3 Å. Where a band edge is made of d levels whose shell isn't full, DD-RSH-CAM's gap can be far too wide: by 1 to 3 eV in the monoxides from MnO to NiO (Liu et al., 2020, J. Phys.: Condens. Matter 32, 015502). In our tests it is 0.7 eV too wide in TiO₂, whose shell is empty, and in LiCoO₂, whose cobalt has no moment, it is 6.5 eV where HSE06 gives 4.2.", "As the Fermi level rises through the gap, the defect's charge goes from +1 to 0, then −1. (+1/0) lies 1.55 eV above the valence-band top and 4.88 eV below the conduction-band bottom. (0/−1) lies 1.73 eV above the valence-band top and 4.70 eV below the conduction-band bottom.", "Counting from the valence-band top, the study from r²SCAN's energies, in HSE06's gap of 5.1 eV, has (+1/0) unsettled at 0.54 eV; (0/−1) at 0.83 eV. That puts (0/−1) 4.27 eV below HSE06's conduction-band bottom. That study's energy at a charge of 0 isn't plain r²SCAN's, whose self-interaction tends to spread a carrier. The trapped hole's energy is taken from its orbital, as calculated in the same structure without that carrier.", "At a charge of −1, it has 4 O at 2.11 to 2.47 Å, where Sr had 9 O at 2.54 to 3.04 Å (of which 5 O are now 3.37 to 3.75 Å away), and lies 0.9 Å off the site. At a charge of 0, with one unpaired electron and 74% of the atoms' spin on one O, it has 3 O at 1.97 to 2.07 Å, where Sr had 9 O at 2.54 to 3.04 Å (of which 6 O are now 2.91 to 3.81 Å away), and lies 1.0 Å off the site. At a charge of +1, it has 4 O at 2.01 to 2.60 Å, where Sr had 9 O at 2.54 to 3.04 Å (of which 5 O are now 3.08 to 3.56 Å away), and lies 0.7 Å off the site, and one O atom has moved 1.3 Å off its site, and two O have formed a bond of 1.51 Å.", "At a charge of 0, DD-RSH-CAM leaves a force of 1.1 eV/Å, net of any in the perfect cell, on an atom, so that state might gain up to some tenths of an eV by relaxing. With self-interaction taken out, the study in r²SCAN traps a hole 0.83 eV from the valence-band top, at a charge of 0. Methods can differ by half an eV or more on such a carrier, even on one structure.", "The charge 0 is stable by only 0.09 eV, which is within this method's error, so it may not be stable at all. In the study in r²SCAN, the last hole at a charge of +1 is bound hardly more deeply, if at all, than one that traps itself in the perfect crystal, which gains 0.53 eV with its self-interaction avoided. So it may belong or pass to the host, and that charge may not be stable."]}, "run_times": {"this_property": ["Our DFT code, r²SCAN DFPT permittivity and Born charges with their ground state (20 atoms, 36 k-points, further k-points of its own for the field's response): 13 s on 16 vCPUs (AMD EPYC).", "Our DFT code, RPA@r²SCAN dielectric matrix at one q-point with its ground state (20 atoms, 2 k-points, 1,093 empty bands, 150 eV screening cutoff): 19 s on 16 vCPUs (AMD EPYC).", "Our DFT code, DD-RSH-CAM single point (20 atoms, 24 k-points): 35 s on 16 vCPUs (AMD EPYC).", "Our DFT code, DD-RSH-CAM's screened stand-in single point with band energies (20 atoms, 24 k-points, bands at 3 k-points): 1.8 min on 16 vCPUs (Intel Xeon).", "Our DFT code, r²SCAN single point (20 atoms, 36 k-points): 6 s on 4 vCPUs (Intel Xeon 6975P-C).", "Our DFT code, HSE06 single point with band energies (20 atoms, 24 k-points, bands at 3 k-points): 56 s on 16 vCPUs (AMD EPYC).", "Our DFT code, r²SCAN single point with band energies (20 atoms, 80 k-points, bands at 4 k-points): 27 s on 4 vCPUs (Intel Xeon).", "Our DFT code, r²SCAN DFPT Γ-point phonons, permittivity and Born charges with their ground state (20 atoms, 36 k-points, further k-points of its own for the field's response): 39 s on 16 vCPUs (AMD EPYC).", "pydefect, finite-size charge corrections, 22 runs: 2 to 3 s each on 4 vCPUs (Intel Xeon), summing to 48 s.", "Its runs, timed or not, include those on the perfect crystal, and the semilocal search for the defect's structures."]}}